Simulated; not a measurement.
{"formula": "TaN", "space_group": "P-62m", "property": "dilute substitutional solute", "of": {"solute": "Si"}, "method": {"name": "r²SCAN supercell, relaxed in a fixed cell and corrected for its strain", "program": "dft", "known_error": "In pure non-magnetic metals, plain r²SCAN missed 22 measured heats of solution by 0.13 eV on average and up to 0.5, 32 changes of volume by 0.6 Å³ and up to 3.8, with transition metals' the worst, and 18 bindings with a vacancy by 0.07 eV and up to 0.2, and all three heats at saturation were 0.3 to 0.7 eV too high; no compound was checked."}, "notes": ["One atom of Si took the place of one of Ta or N in a supercell of 72 atoms that repeats every 10.2 Å, and the atoms were relaxed in the fixed cell. Each of three unlike sites was calculated.", "An element's sites are numbered in the order in which the structure lists them.", "The values leave out spin–orbit coupling."], "structure": {"cell": {"a": 5.201, "c": 2.908}, "sites": [["Ta", "1a", 0, 0, 0], ["Ta", "2d", "1/3", "2/3", 0.5], ["N", "3f", 0.3923, 0, 0]], "relaxed_in": "r²SCAN", "starting_structure": "a measured one from the Crystallography Open Database"}, "values": {"replaces": "Ta", "site": ["Ta", "1a", 0, 0, 0], "heat_of_solution_from_its_element_eV": 1.32, "chemical_potential_of_the_replaced_atom_for_that_heat_from_its_element_eV": -1.69, "heat_of_solution_at_saturation_eV": 2.64, "change_of_volume_Å3_per_solute_atom": -2.9}, "ground_state": {"method": "r²SCAN", "program": "dft", "energy_above_hull_meV_per_atom": 0, "magnetic_order": "none"}, "notes_on_the_results": {"notes": ["Its heat of solution on Ta1 is 1.32 eV, counted from Si (space group Fd-3m). That is for the growth of the host that favours the solute most, with a chemical potential, counted from the element at 0 K, of −1.69 eV for Ta, in equilibrium with N₂ gas at 1000 K and 1 bar. The heat would be 3.06 eV on Ta2 and 4.28 eV on N, in the growth that favours each. So those differences needn't be site preferences. The Si prefers the site of Ta1 to that of N by 4.26 eV where the host is grown poorest in Ta, and the site of Ta1 to that of N by 1.66 eV where it is poorest in N. At saturation the heat on Ta1 is 2.64 eV, with chemical potentials, counted from the elements at 0 K, of −0.44 eV for Si and −0.80 eV for Ta, in equilibrium with solid Si₃N₄ from the Materials Project and solid Ta₅Si₃ from the Materials Project. The higher the heat at saturation, the less dissolves.", "With the Si on Ta1, relaxing moves the nearest atoms: 3 N by 0.26 Å inwards. The Si ends 0.44 Å off the site, and as nearest neighbours has 3 N at 1.84 Å. By the cell's stress and the host's bulk modulus, each atom of Si would shrink the crystal by 2.9 Å³, or 26% of a mean atom's volume. This state has no moments, and no run started with one on the solute.", "On Ta2 the Si would change the volume by −1.9 Å³, ends 0.73 Å off the site, and has 4 N at 1.85 to 1.92 Å. On N it would change the volume by +13.0 Å³, and has 5 Ta at 2.26 to 2.35 Å.", "No site between the atoms was calculated. Each cell was relaxed again after the Si had been pushed 0.3 Å off its place, so that no symmetry could hold it. That lowered the cell's energy by 0.26 eV for the lone Si on Ta1, and the results above are for that form. A lower form may still have been missed. Zero-point motion and the entropy of vibrations are left out."]}, "run_times": {"this_property": ["Choice of a supercell: 3 s on 16 vCPUs (Intel Xeon).", "r²SCAN single point, 3 runs (6 atoms, 2,592 k-points): 24 to 29 s each on 4 vCPUs (AMD EPYC), summing to 80 s.", "r²SCAN single point, 8 runs (72 atoms): from 69 s (3×3×3 k-mesh, spin-polarised) to 9.9 min (6×6×6 k-mesh) on 16 vCPUs, summing to 28 min.", "r²SCAN relaxation in a fixed cell, 10 runs (72 atoms, 3×3×3 k-mesh): from 42 s (4 steps) to 3.8 min (6 steps) on 16 vCPUs, summing to 19 min.", "Together these used 13 vCPU-hours.", "Its runs, timed or not, include those on the perfect crystal, but not any shared ones behind its elements' energies and its competing phases."]}}